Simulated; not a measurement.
{"formula": "CdZnTeSe", "space_group": "R3m", "property": "surface energy and band edges", "of": {"face": "(0 1 -1 5)", "terminations": ["Te, with Zn at 0.35 Å beneath it as cut", "Cd, with Se at 0.33 Å beneath it as cut"]}, "method": {"name": "r²SCAN+rVV10 on a slab", "program": "dft"}, "notes": ["The cut breaks 2.5 Cd–Se (2.65 Å), 2.5 Zn–Se (2.44 Å) and 2.5 Zn–Te (2.64 Å) bonds per nm², for the two new faces together.", "The slab's two sides differ, so its energy and stress are their means, and any pair of numbers is in the order of the terminations.", "The slab is bare and stoichiometric. A learned potential (PET-OMat) chose its cut.", "The values leave out spin–orbit coupling.", "The remaining notes are on the crystal's structure and ground state.", "Without spin–orbit coupling, a narrow gap in r²SCAN+rVV10 of a compound of Sb, Te, Hg or Tl can be too wide as well as too narrow.", "With spin–orbit coupling a gap in r²SCAN+rVV10 is usually too narrow, so it needn't be nearer the real one than the gap without."], "caution": "Some of these results are doubtful; see the notes after them.", "structure": {"cell": {"a": 4.308, "c": 21.078}, "sites": [["Cd", "3a", 0, 0, 0], ["Zn", "3a", 0, 0, 0.4918], ["Te", "3a", 0, 0, 0.8666], ["Se", "3a", 0, 0, 0.3761]], "relaxed_in": "r²SCAN+rVV10", "starting_structure": "a calculated one from the Alexandria database", "slab": {"atoms": 32, "thickness_A": 22.4, "surface_cell": {"a": 4.31, "b": 9.63, "gamma": 77.1}}}, "values": {"mean_surface_energy_J_per_m2": null, "ionisation_energy_eV": null, "electron_affinity_eV": null}, "ground_state": {"method": "r²SCAN+rVV10", "program": "dft", "energy_above_hull_meV_per_atom": 32, "magnetic_order": "none"}, "notes_on_the_results": {"notes": ["As cut, the slab seems to have an electric field inside, from a polar cut or from charge that passes between its sides, and it wasn't relaxed. Another termination of this face needn't have one. Such a field tilts a slab's levels, and makes its energy depend on its thickness. So its figures are unreliable, and none is given as a value."], "on_the_method": {"known_error": "None applies, since it gives no value."}}, "run_times": {"this_property": ["The learned potential PET-OMat, first guess at the structure, which DFT may not use (4 atoms): 16 s on 4 vCPUs (AMD EPYC).", "The learned potential PET-OMat, screening and relaxations of candidate slabs, 4 runs (at most 128 atoms): from 52 s (1 face) to 2.7 min (12 faces) on 16 vCPUs (AMD EPYC), summing to 5.6 min.", "r²SCAN+rVV10 relaxation in a fixed cell, 6 runs (cell with vacuum): from 32 s (28 atoms, 9 k-points, 4 steps) to 4.1 min (80 atoms, 6 k-points, 7 steps) on 16 vCPUs (AMD EPYC), summing to 9.6 min.", "r²SCAN+rVV10 single point, 18 runs: from 23 s (28 atoms, 10 k-points, cell with vacuum) to 5.0 min (80 atoms, 14 k-points, cell with vacuum) on 16 vCPUs (AMD EPYC), summing to 32 min.", "r²SCAN+rVV10 single point, 9 runs: from 13 s (4 atoms, 108 k-points) to 2.9 min (4 atoms, 1,872 k-points) on 4 vCPUs (AMD EPYC), summing to 8.2 min.", "r²SCAN+rVV10 single point with band energies, 3 runs (cell with vacuum): from 1.7 min (40 atoms, 10 k-points, bands at 21 k-points) to 7.3 min (80 atoms, 14 k-points, bands at 15 k-points) on 16 vCPUs (AMD EPYC), summing to 11 min.", "r²SCAN+rVV10 single point with band energies, 2 runs (4 atoms, bands at 1 k-point): 9 s (64 k-points) and 12 s (196 k-points) on 4 vCPUs (AMD EPYC).", "HSE06 single point (4 atoms, 196 k-points): 17 s on 16 vCPUs (AMD EPYC).", "HSE06 single point, 2 runs (28 atoms, cell with vacuum): 8.3 min (4 k-points) and 10 min (3 k-points) on 16 vCPUs (AMD EPYC).", "HSE06 single point (56 atoms, 4 k-points, cell with vacuum): 46 min on 32 vCPUs (AMD EPYC).", "Together these used 46 vCPU-hours.", "These runs were for 7 cuts of its faces together."]}}